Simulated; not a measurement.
{"title": "On LiF(100), one Li atom takes 1 C₂H₅ in exchange for the surface's halide", "sort": "ligand exchange", "process": "A model of a step in thermal atomic layer etching. Materials and reagents are varied systematically, so this pair needn't be a known or workable etch.", "surface": "LiF(100). The reacting atom is one of the top Li atoms, chosen for its low coordination. It starts with 5 F as neighbours, of which no F is terminal.", "notation": "Each energy is that of its equation's right side less the left, so it's negative where energy is released. What isn't in square brackets is a gas.", "series": [{"series": "On fluorides and fluorinated surfaces, a metal atom takes 1 C₂H₅ in exchange for the surface's halide", "what_changes": "the surface", "here": "LiF(100)"}, {"series": "On LiF(100), one Li atom takes 1 of an anionic ligand in exchange for the surface's halide", "what_changes": "the ligand", "here": "C₂H₅"}, {"series": "On fluorides and fluorinated surfaces, a metal atom takes as many C₂H₅ as its valence", "what_changes": "the surface", "here": "LiF(100)"}], "method": {"slab": "The slab was cut from the crystal, at r²SCAN+rVV10's lattice, as a stoichiometric and nonpolar one whose ending the learned potential PET-MAD chose. Both its sides were relaxed in r²SCAN+rVV10 before its lowest atoms were held. For this record DFT relaxed all but the 60 held atoms of the slab's 150 (Li₇₅F₇₅), in a periodic cell of 11.58 by 11.58 Å at 118° (1.18 nm²) that is 27.5 Å high.", "dft": "Plane-wave PAW DFT in our DFT code, with a cutoff of 570 eV (around which the plane waves fade out), the Γ point alone, Gaussian smearing of 0.02 eV and a dipole correction. Each gas is one molecule in a box, at the same cutoff. Structures were converged on r²SCAN+rVV10's own forces, to 0.03 eV/Å unless a doubt says otherwise, by our optimiser, in which a learned potential only chooses the next point. Each energy is then a single point with a search for lower electronic states, magnetic ones included. The values in HSE06-D3(BJ), rev-vdW-DF2, RPBE and ωB97M-V are such single points on r²SCAN+rVV10's structures, and not those methods' own minima or saddles. RPBE has no dispersion term, so can put a state that dispersion binds, as it does a large adsorbed molecule, far too high.", "search": "Each changed surface was searched with the potential PET-MAD-S 1.6, learned from r²SCAN without spin, with D3(BJ) added, in 144 to 480 relaxations from random starts, short hot dynamics, ligands placed anew and hops of anions. Only forms in which every ligand is whole and bonded to the reacting atom, and no other metal atom has moved by over 1.6 Å, were counted. Those counts include a deeper search, from new starts and with more moves of anions, for the surface without its Li atom and 1 F. The vacancy was also searched without the limit on moves, which gained 0.1 eV at most. Molecules' shapes and spins were searched with the learned potential OrbMol-v2. DFT relaxed the lowest one or few of each, and its own lowest is given. A lower form may exist.", "crystal": "The bulk crystal is LiF in the space group Fm-3m, relaxed in r²SCAN+rVV10, with a 9×9×9 mesh of k-points."}, "known_errors": ["This sort missed our check against the temperatures at which chlorosilanes and TiCl₄ begin to etch fluoride powders, which tests only an order. Over 17 cases, the energy of an atom's whole removal from one flat face in r²SCAN+rVV10 put 28 of 38 like pairs (74%) in the measured order, where the mark was 75% and chance gives 50%. Those cases rest on seven slabs, and no other ligand or sort of surface was tested.", "A search with twice the effort and another seed led DFT to a form of one of the changed surfaces over 0.1 eV lower in 11 of 46 repeated cases (by up to 1.33 eV). Those repeats were made without any deeper search. On halides, slabs with 1.5 to 2.1 times the atoms changed 12 cases' energies by 0.076 eV on average (2.1% of their mean size), and by at most 0.22. VASP, on the same structures and where it found the same total moments, changed 26 cases' energies by 0.035 eV on average (1.3% of their mean size), and by at most 0.18. A finer k-mesh changed 24 cases' energies by 0.007 eV on average (0.2% of their mean size), and by at most 0.08.", "With two or more ligands on the atom, one search alone can miss a far lower form. ", "Molecules and crystals passed our check of the changes between like cases, against measured or tabulated enthalpies, which include the vibrations that these energies lack. r²SCAN+rVV10's mean errors, with their shares of the enthalpies' mean size, were 0.17 eV (5%) for 19 sublimations of halides, 0.10 eV (9%) for 13 gaseous dimers and adducts, 0.31 eV (33%) for 9 gas reactions that each exchange two to four F for Cl (half of it from InF₃ alone) and 0.33 eV (35%) for 4 reactions that form gaseous acetylacetonates. In the first two groups its values mostly lie above the enthalpies. On r²SCAN+rVV10's structures the four shares were 4, 8, 50 and 52% in HSE06-D3(BJ); 11, 10, 39 and 46% in rev-vdW-DF2; 43, 42, 41 and 53% in RPBE; 4, 5, 35 and 24% in ωB97M-V.", "Energies are electronic ones, extrapolated to no smearing, with no zero-point, thermal or entropy terms and no spin–orbit coupling. They hold for this slab and coverage, and the slab's size wasn't varied for this case.", "These are differences between minima. No barrier was calculated, nor any decomposition of the ligands, and each gas is the one written molecule, though some would condense or form larger ones."], "values": [{"quantity": "energy to take up the last ligand from its acid", "definition": "[the starting surface] + C₂H₆ → [the surface with 1 C₂H₅ on its Li atom and 1 F fewer] + HF", "eV": {"r²SCAN+rVV10": 3.85, "HSE06-D3(BJ)": 3.63, "rev-vdW-DF2": 3.79, "RPBE": 3.96, "ωB97M-V": 3.78}, "agreement": "The 4 methods with dispersion agree on the sign, and span 0.22 eV, or 6% of r²SCAN+rVV10's value. RPBE, without dispersion, has the same sign as r²SCAN+rVV10."}, {"quantity": "energy for the atom to leave with its ligands", "definition": "[the surface with 1 C₂H₅ on its Li atom and 1 F fewer] → [the surface without its Li atom and 1 F] + Li(C₂H₅)", "eV": {"r²SCAN+rVV10": 3.17, "HSE06-D3(BJ)": 3.35, "rev-vdW-DF2": 2.8, "RPBE": 2.04, "ωB97M-V": 3.06}, "agreement": "The 4 methods with dispersion agree on the sign, and span 0.55 eV, or 17% of r²SCAN+rVV10's value. RPBE, without dispersion, has the same sign as r²SCAN+rVV10."}, {"quantity": "energy for the atom to leave as its plain halide", "definition": "[the starting surface] → [the surface without its Li atom and 1 F] + LiF", "eV": {"r²SCAN+rVV10": 4.18, "HSE06-D3(BJ)": 4.22, "rev-vdW-DF2": 3.79, "RPBE": 3.25, "ωB97M-V": 4.07}, "agreement": "The 4 methods with dispersion agree on the sign, and span 0.43 eV, or 10% of r²SCAN+rVV10's value. RPBE, without dispersion, has the same sign as r²SCAN+rVV10."}, {"quantity": "energy of the whole removal from this site", "definition": "[the starting surface] + C₂H₆ → [the surface without its Li atom and 1 F] + Li(C₂H₅) + HF", "eV": {"r²SCAN+rVV10": 7.02, "HSE06-D3(BJ)": 6.98, "rev-vdW-DF2": 6.59, "RPBE": 6.0, "ωB97M-V": 6.84}, "agreement": "The 4 methods with dispersion agree on the sign, and span 0.43 eV, or 6% of r²SCAN+rVV10's value. RPBE, without dispersion, has the same sign as r²SCAN+rVV10."}, {"quantity": "energy of the whole removal from the bulk crystal", "definition": "[one Li atom's share of the bulk crystal] + C₂H₆ → Li(C₂H₅) + HF", "eV": {"r²SCAN+rVV10": 5.86, "HSE06-D3(BJ)": 5.88, "rev-vdW-DF2": 5.53, "RPBE": 5.08, "ωB97M-V": 5.71}, "agreement": "The 4 methods with dispersion agree on the sign, and span 0.35 eV, or 6% of r²SCAN+rVV10's value. RPBE, without dispersion, has the same sign as r²SCAN+rVV10."}, {"quantity": "energy to take up the last ligand from another reagent", "definition": "[the starting surface] + Zn(C₂H₅)₂ → [the surface with 1 C₂H₅ on its Li atom and 1 F fewer] + ZnF(C₂H₅)", "eV": {"r²SCAN+rVV10": 2.53, "HSE06-D3(BJ)": 2.41, "rev-vdW-DF2": 2.52, "RPBE": 2.68, "ωB97M-V": 2.52}, "agreement": "The 4 methods with dispersion agree on the sign, and span 0.12 eV, or 5% of r²SCAN+rVV10's value. RPBE, without dispersion, has the same sign as r²SCAN+rVV10."}, {"quantity": "energy of the whole removal from this site by that reagent", "definition": "[the starting surface] + Zn(C₂H₅)₂ → [the surface without its Li atom and 1 F] + Li(C₂H₅) + ZnF(C₂H₅)", "eV": {"r²SCAN+rVV10": 5.7, "HSE06-D3(BJ)": 5.76, "rev-vdW-DF2": 5.32, "RPBE": 4.72, "ωB97M-V": 5.58}, "agreement": "The 4 methods with dispersion agree on the sign, and span 0.44 eV, or 8% of r²SCAN+rVV10's value. RPBE, without dispersion, has the same sign as r²SCAN+rVV10."}], "states": {"about": "All of these are r²SCAN+rVV10's, unless a key names another method. An atom's number is its place in the cell, and a bonded neighbour is any atom within about 1.3 times the sum of the covalent radii. A slab's gap and edges are those of the whole thin slab at its k-points, surface states and underside included, so they aren't the material's own. Where a molecule has no bound empty level, its LUMO is a state of its box. The dipole is the whole cell's, and is positive where its positive end is on top. Numbers differ from state to state. Positions are those of the reacting atom, its ligands and their bonded neighbours, or of the atoms around a vacancy, with the vacuum along +z.", "each": [{"state": "the starting surface", "formula": "Li₇₅F₇₅", "bonded_neighbours_Å": {"Li52": "F110 1.95, F129 1.99, F124 1.99, F122 1.99, F123 1.99"}, "bonds_that_tie_it_to_the_surface_Å": {"Li52": [1.95, 1.99, 1.99, 1.99, 1.99]}, "bader_charges_e": {"Li52": 0.92}, "gap_eV": {"r²SCAN+rVV10": 7.77, "HSE06-D3(BJ)": 8.75}, "band_edges_from_the_vacuum_eV": {"r²SCAN+rVV10": {"highest_filled": -8.18, "lowest_empty": -0.41}, "HSE06-D3(BJ)": {"highest_filled": -9.27, "lowest_empty": -0.53}}, "dipole_e_Å": -0.02, "positions_Å": "Li52 5.80 5.79 13.93; F110 5.79 5.79 11.98; F122 6.81 7.50 13.99; F123 4.77 4.09 13.99; F124 7.50 4.77 13.99; F129 4.09 6.81 13.99"}, {"state": "the surface with 1 C₂H₅ on its Li atom and 1 F fewer", "formula": "Li₇₅C₂H₅F₇₄", "other_starts_relaxed_by_dft_lie_higher_by_eV": [0.0, 0.0, 0.0], "bonded_neighbours_Å": {"Li52": "F122 1.95, F110 1.98, F123 1.98, F128 2.04, H152 2.06, C150 2.38"}, "bonds_that_tie_it_to_the_surface_Å": {"Li52": [1.95, 1.98, 1.98, 2.04]}, "ligands'_bonds_to_metal_atoms_Å": ["C₂H₅: C150–Li52 2.38, C150–Li53 2.32, C150–Li56 2.38, C150–Li62 2.41, C151–Li53 2.36"], "rise_from_its_starting_place_Å": 0.05, "bader_charges_e": {"Li52": 0.91, "C150": -0.58, "sum over the ligands": -0.86}, "gap_eV": {"r²SCAN+rVV10": 4.04, "HSE06-D3(BJ)": 4.5}, "band_edges_from_the_vacuum_eV": {"r²SCAN+rVV10": {"highest_filled": -4.7, "lowest_empty": -0.66}, "HSE06-D3(BJ)": {"highest_filled": -5.28, "lowest_empty": -0.77}}, "dipole_e_Å": -0.18, "positions_Å": "Li52 5.84 5.82 13.98; Li53 6.49 3.06 14.03; Li56 3.75 2.34 13.98; Li62 3.02 5.14 14.00; F110 5.78 5.77 12.01; F122 6.82 7.50 13.99; F123 7.54 4.80 13.95; F128 4.07 6.85 13.96; C150 4.79 4.08 15.23; C151 5.79 3.47 16.24; H152 4.68 5.14 15.54; H153 3.80 3.68 15.54; H154 6.80 3.90 16.12; H155 5.89 2.39 16.12; H156 5.52 3.64 17.29"}, {"state": "C₂H₆", "formula": "C₂H₆", "bonded_neighbours_Å": {"H1": "C2 1.09"}, "bader_charges_e": {"H1": -0.02, "C2": 0.06}}, {"state": "HF", "formula": "HF", "bonded_neighbours_Å": {"H1": "F2 0.92"}, "bader_charges_e": {"H1": 0.72, "F2": -0.72}}, {"state": "the surface without its Li atom and 1 F", "formula": "Li₇₄F₇₄", "other_starts_relaxed_by_dft_lie_higher_by_eV": [0.29, 0.37], "bonded_neighbours_Å": {"F109": "Li59 1.89, Li22 1.92, Li50 1.93, Li53 1.93, Li51 1.97", "F123": "Li46 1.85, Li73 1.90, Li52 1.90, Li51 1.93", "F121": "Li57 1.85, Li74 1.89, Li73 1.93, Li50 1.95", "F122": "Li61 1.85, Li55 1.89, Li52 1.93, Li53 1.96", "Li59": "F92 1.85, F109 1.89, F112 1.97, F111 1.97, F113 2.01", "Li57": "F130 1.83, F121 1.85, F111 1.93, F126 1.95", "Li61": "F129 1.83, F122 1.85, F112 1.93, F127 1.94", "Li60": "F132 1.81, F127 1.90, F126 1.90, F113 1.91"}, "gap_eV": {"r²SCAN+rVV10": 7.39, "HSE06-D3(BJ)": 8.46}, "dipole_e_Å": -0.04, "positions_Å": "Li57 5.30 8.70 13.92; Li59 4.14 6.78 11.80; Li60 2.19 7.95 13.91; Li61 3.00 4.86 13.92; F109 5.76 5.81 11.91; F121 6.83 7.66 14.01; F122 4.63 3.99 14.01; F123 7.63 4.69 14.00"}, {"state": "Li(C₂H₅)", "formula": "LiC₂H₅", "bonded_neighbours_Å": {"Li1": "C2 1.99"}, "bader_charges_e": {"Li1": 0.9, "C2": -0.61}, "homo_lumo_gap_eV": {"r²SCAN+rVV10": 2.82, "HSE06-D3(BJ)": 2.86}, "positions_Å": "Li1 7.70 9.17 9.75; C2 8.17 7.78 8.40; C3 7.83 8.05 6.92; H4 9.24 7.57 8.47; H5 7.69 6.83 8.70; H6 8.32 8.95 6.55; H7 8.12 7.24 6.24; H8 6.75 8.20 6.77"}, {"state": "LiF", "formula": "LiF", "bonded_neighbours_Å": {"Li1": "F2 1.57"}, "bader_charges_e": {"Li1": 0.93, "F2": -0.93}}, {"state": "Zn(C₂H₅)₂", "formula": "ZnC₄H₁₀", "bonded_neighbours_Å": {"Zn1": "C2 1.93, C9 1.93"}, "bader_charges_e": {"Zn1": 0.78, "C9": -0.31}}, {"state": "ZnF(C₂H₅)", "formula": "ZnC₂H₅F", "bonded_neighbours_Å": {"Zn1": "F2 1.74, C3 1.90"}, "bader_charges_e": {"Zn1": 0.99, "F2": -0.72, "C3": -0.27}}]}, "run_times": ["r²SCAN+rVV10 relaxation in our DFT code, with the learned potential PET-MAD choosing the steps, 11 runs (148 to 156 atoms): 31 to 161 s each on 16 vCPUs (AMD EPYC, Intel Xeon).", "r²SCAN+rVV10 single point in our DFT code, with a search for lower electronic states, 11 runs (148 to 156 atoms): 37 to 105 s each on 16 vCPUs (AMD EPYC, Intel Xeon).", "search for low forms with the learned potential PET-MAD and D3(BJ), 5 runs (148 to 156 atoms): 2,216 to 4,570 s each on 16 vCPUs (AMD EPYC).", "search for low forms with the learned potential PET-MAD and D3(BJ) (150 atoms): 2,398 s on 32 vCPUs (AMD EPYC).", "rev-vdW-DF2 single point in our DFT code, with a search for lower electronic states, 4 runs (148 to 156 atoms): 28 to 106 s each on 16 vCPUs (AMD EPYC, Intel Xeon).", "RPBE single point in our DFT code, with a search for lower electronic states, 4 runs (148 to 156 atoms): 17 to 42 s each on 16 vCPUs (AMD EPYC, Intel Xeon).", "HSE06-D3(BJ) single point in our DFT code, with a search for lower electronic states, 3 runs (148 to 150 atoms): 11 to 21 s each on one H200.", "ωB97M-V single point in our DFT code, with a search for lower electronic states, 3 runs (148 to 150 atoms): 18 to 25 s each on one H200.", "HSE06-D3(BJ) single point in our DFT code, with a search for lower electronic states (156 atoms): 13 s on one H100.", "ωB97M-V single point in our DFT code, with a search for lower electronic states (156 atoms): 25 s on one H100.", "search for a molecule's low forms with the learned potential OrbMol-v2, 6 runs (2 to 15 atoms): 11 to 43 s each on 8 vCPUs (AMD EPYC, Intel Xeon).", "r²SCAN+rVV10 relaxation of a molecule in our DFT code, with the learned potential OrbMol-v2 choosing the steps, 6 runs (2 to 15 atoms): 12 to 27 s each on 16 vCPUs (AMD EPYC).", "r²SCAN+rVV10 single point of a molecule in our DFT code, with a search for lower electronic states, 6 runs (2 to 15 atoms): 32 to 63 s each on 8 vCPUs (AMD EPYC).", "rev-vdW-DF2 single point of a molecule in our DFT code, with a search for lower electronic states, 6 runs (2 to 15 atoms): 18 to 47 s each on 8 vCPUs (AMD EPYC).", "RPBE single point of a molecule in our DFT code, with a search for lower electronic states, 6 runs (2 to 15 atoms): 9 to 21 s each on 8 vCPUs (AMD EPYC).", "HSE06-D3(BJ) single point of a molecule in our DFT code, with a search for lower electronic states, 4 runs (2 to 8 atoms): 18 to 41 s each on 8 vCPUs (AMD EPYC).", "ωB97M-V single point of a molecule in our DFT code, with a search for lower electronic states, 4 runs (2 to 8 atoms): 49 to 122 s each on 8 vCPUs (AMD EPYC).", "HSE06-D3(BJ) single point of a molecule in our DFT code, with a search for lower electronic states, 2 runs (9 to 15 atoms): 10 to 13 s each on one H200.", "ωB97M-V single point of a molecule in our DFT code, with a search for lower electronic states, 2 runs (9 to 15 atoms): 15 to 20 s each on one H200.", "r²SCAN+rVV10 single point of the bulk crystal in our DFT code, with a search for lower electronic states (2 atoms): 3 s on 16 vCPUs (AMD EPYC).", "rev-vdW-DF2 single point of the bulk crystal in our DFT code, with a search for lower electronic states (2 atoms): 4 s on 16 vCPUs (AMD EPYC).", "RPBE single point of the bulk crystal in our DFT code, with a search for lower electronic states (2 atoms): 3 s on 16 vCPUs (AMD EPYC).", "HSE06-D3(BJ) single point of the bulk crystal in our DFT code, with a search for lower electronic states (2 atoms): 16 s on 16 vCPUs (AMD EPYC).", "ωB97M-V single point of the bulk crystal in our DFT code, with a search for lower electronic states (2 atoms): 17 s on one H200."]}